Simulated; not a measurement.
{"formula": "Zr2Ni6Zn", "space_group": "C2/m", "property": "plasma frequency and Fermi velocity", "method": {"name": "r²SCAN", "program": "The DFT code and BoltzTraP2 26.3.1", "known_error": "In our tests on 28 metals, its plasma frequencies missed the measured ones by 13% in the median and were mostly too high, most of all in the magnets Fe and FeSn, at 1.7 and 2.6 times the measured."}, "notes": ["BoltzTraP2 interpolated the bands from 10395 irreducible k-points. The sums over the Fermi surface are at 300 K, without spin–orbit coupling. The plasma frequency is Drude's, unscreened. All electrons are taken to have one mean free path λ, which isn't calculated. Correlations that make electrons heavier are left out."], "values": {"plasma_frequency_eV": 2.77, "rms_fermi_velocity_1e5_m_per_s": 2.54, "resistivity_times_mean_free_path_1e-16_ohm_m2": 17.8, "lowest_plasma_frequency_eV": 2.43, "highest_plasma_frequency_eV": 3.16, "resistivity_times_mean_free_path_along_best_axis_1e-16_ohm_m2": 14.5, "resistivity_times_mean_free_path_along_worst_axis_1e-16_ohm_m2": 22.5}, "structure": {"cell": {"a": 4.739, "b": 8.129, "c": 6.296, "beta": 105.62}, "sites": [["Zr", "4i", 0.3913, 0, 0.7213], ["Ni", "4e", 0.25, 0.25, 0], ["Ni", "8j", 0.1206, 0.1692, 0.3451], ["Zn", "2a", 0, 0, 0]], "relaxed_in": "r²SCAN", "starting_structure": "a calculated one, made by putting other elements into a structure from the Materials Project or the Crystallography Open Database and relaxing it with the learned potential PET-OMat"}, "ground_state": {"method": "r²SCAN", "program": "dft", "energy_above_hull_meV_per_atom": 30, "magnetic_order": "none"}, "notes_on_the_results": {"notes": ["The plasma frequency is 3.16 eV at 4° from [101], 2.68 along b and 2.43 at 13° from [10−1], with a root mean square of 2.77. On their own k-mesh, these sums have 0.59 states per eV and atom at the Fermi level.", "The resistivity times λ is 14.5 × 10⁻¹⁶ Ω m² at 8° from [101], 18.0 along b and 22.5 at 9° from [10−1], with a harmonic mean of 17.8."]}, "run_times": {"this_property": ["r²SCAN single point with band energies, 22 runs (9 atoms, 420 k-points): from 11 s (bands at 196 k-points) to 33 s (bands at 1,040 k-points) on 16 vCPUs (AMD EPYC), summing to 8.6 min.", "BoltzTraP2, band interpolation and Boltzmann transport, 3 runs (9 atoms, 7 bands): from 3 s (196 irreducible k-points) to 9 s (1,340 irreducible k-points) on 4 vCPUs (AMD EPYC), summing to 15 s.", "BoltzTraP2, band interpolation and Boltzmann transport, 2 runs (9 atoms, 7 bands): 31 s (3,598 irreducible k-points) and 4.9 min (10,395 irreducible k-points) on 32 vCPUs.", "Together these used 5.2 vCPU-hours."]}}